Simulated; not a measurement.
{"formula": "Na3Ir(NO2)6", "space_group": "R-3m", "property": "relaxed structure and formation energy", "method": {"name": "r²SCAN", "program": "dft", "known_error": "On oxides and halides in our tests, it missed measured formation enthalpies by 0.07 eV per atom and volumes by 1% on average. Its competing phases and elements may have used one too. Put on one zero, their energies agreed within 0.13 meV per atom in nine of ten, but about one magnetic run in fifty ended in another state."}, "notes": ["A learned potential took the relaxation's first steps, and DFT finished it. No distortion of lower symmetry was looked for, except any that an order of spins or orbitals brings, so the crystal may be unstable against one.", "The values with spin–orbit coupling rest on a further run, with no atom moved. All the others leave it out.", "The hull is built from a list of measured and predicted phases of these elements, in the same method. Most of those were relaxed by a learned potential and then loosely by DFT, which in a few left the potential's cell as it was.", "In our tests the cohesive energies of 22 transition metals missed by 0.4 eV per atom on average, and a compound carries its elements' errors in proportion.", "A label such as Na1 counts that element's sites, in the structure's order.", "The formation energy is relative to bcc Na, fcc Ir, N₂ molecules and O₂ molecules.", "Our list of phases has no other structure of this formula, so none was compared.", "In our tests on compounds of Rh, Ir, Pd, Pt or Au with oxygen or a halogen, the gap in r²SCAN was typically 30 to 50% narrower than HSE06's, which may itself be too wide."], "structure": {"cell": {"a": 7.945, "c": 14.698}, "sites": [["Na", "3a", 0, 0, 0], ["Na", "6c", 0, 0, 0.2327], ["Ir", "3b", 0, 0, 0.5], ["N", "18h", 0.1256, 0.8744, 0.5771], ["O", "18h", 0.1243, 0.8757, 0.6608], ["O", "18h", 0.1283, 0.8717, 0.1292]], "relaxed_in": "r²SCAN", "before_relaxation": {"source": "a calculated one from the Materials Project", "space_group": "R-3m", "cell": {"a": 8.088, "c": 15.032}, "sites": [["Na", "3a", 0, 0, 0], ["Na", "6c", 0, 0, 0.2341], ["Ir", "3b", 0, 0, 0.5], ["N", "18h", 0.1248, 0.8752, 0.5762], ["O", "18h", 0.1233, 0.8767, 0.659], ["O", "18h", 0.1294, 0.8706, 0.1296]]}}, "values": {"formation_energy_eV_per_atom": -0.754, "energy_above_hull_meV_per_atom": 72, "cohesive_energy_eV_per_atom": 4.08, "band_gap_eV": 3.01, "gap_is_direct": true, "least_direct_gap_eV": 3.01, "density_g_per_cm3": 3.33, "volume_Å3_per_atom": 12.17, "magnetic_order": "none", "formation_energy_with_spin_orbit_eV_per_atom": -0.753, "band_gap_with_spin_orbit_eV": 2.95, "least_direct_gap_with_spin_orbit_eV": 2.95, "dimensions_of_bonding": 3, "is_polar": false, "nearest_neighbours_Å": {"N–O": 1.23, "Ir–N": 2.07, "Na–O": 2.32}, "neighbours": {"Na1": "12 O (6 at 2.59 and 6 at 2.88 Å)", "Na2": "6 O (3 at 2.32 and 3 at 2.33 Å) [NaO₆ octahedron, angles 79 to 99°]", "Ir": "6 N at 2.07 Å [IrN₆ octahedron]", "N": "2 O at 1.23 and 1.24 Å (119° apart) and 1 Ir at 2.07 Å", "O1": "1 N at 1.23 Å and 2 Na at 2.32 and 2.88 Å", "O2": "1 N at 1.24 Å and 2 Na at 2.33 and 2.59 Å"}, "shortest_distances_of_other_pairs_Å": {"Na–N": 3.15, "Na–Na": 3.42, "Na–Ir": 3.93}, "lowest_mixture_of_other_formulas": [{"formula": "NaNO3", "space_group": "R-3c", "share_of_atoms": 0.682, "formation_energy_eV_per_atom": -1.001, "structure_is_from": "the Materials Project"}, {"formula": "IrO2", "space_group": "P4_2/mnm", "share_of_atoms": 0.136, "formation_energy_eV_per_atom": -0.949, "structure_is_from": "the Materials Project"}, {"formula": "N2", "space_group": "Pa-3", "share_of_atoms": 0.114, "formation_energy_eV_per_atom": -0.016, "structure_is_from": "the Materials Project"}, {"formula": "N2O4", "space_group": "Im-3", "share_of_atoms": 0.068, "formation_energy_eV_per_atom": -0.176, "structure_is_from": "the Materials Project"}], "energy_above_that_mixture_meV_per_atom": 72}, "measured": ["Measured: volume 12.34 Å³/atom (diffraction)."], "notes_on_the_results": {"notes": ["Through its 12 O, Na1 shares faces with 2 Na, and corners with 6 Na. Through its 6 O, Na2 shares a face with 1 Na, and corners with 3 Na (Na–O–Na 136°). That count leaves out Ir and N.", "The relaxed crystal is itself among the listed phases, one from the Materials Project, and the Materials Project or the COD lists a sample in its space group.", "No moments survive from a start with parallel spins.", "The band gap is direct, at the zone-boundary point k = (0, 0, 1.5). The conduction bands are as low at a point near k = (0.2, 0, 1.31), to within 0.01 eV. Here k is in the reciprocal axes of the conventional cell."]}, "run_times": {"relaxation_and_ground_state": ["The learned potential PET-MAD, first guess at the structure, which DFT may not use (22 atoms): 12 s on 4 vCPUs (AMD EPYC).", "r²SCAN single point, 3 runs (22 atoms): from 6 s (3×3×3 k-mesh) to 17 s (175 k-points) on 4 vCPUs (AMD EPYC), summing to 39 s.", "r²SCAN relaxation (22 atoms, 50 k-points, 6 steps): 9 s on 16 vCPUs (AMD EPYC).", "r²SCAN single point with band energies, 3 runs (22 atoms, 50 k-points): from 5 s (bands at 35 k-points) to 8 s (bands at 36 k-points) on 16 vCPUs (AMD EPYC), summing to 20 s.", "r²SCAN single point with band energies (22 atoms, 50 k-points, bands at 4 k-points): 9 s on 4 vCPUs (AMD EPYC).", "r²SCAN+SOC single point with band energies (22 atoms, 3×3×3 k-mesh, bands at 9 k-points): 9 s on 16 vCPUs (AMD EPYC).", "Together these used 14 vCPU-minutes."]}}